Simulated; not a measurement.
{"material": "amorphous La₀.₉Si₀.₁O₁.₅₅ on Si", "family": "amorphous insulators on silicon, germanium and other cubic channels", "design": {"channel": "Si", "host": "La", "guest": "Si", "share": 0.1, "nitrogen": 0}, "what": "one periodic stack of amorphous La₀.₉Si₀.₁O₁.₅₅ and Si(001), with two interfaces", "formula": "La36O78Si92", "method": "A stack is periodic, with two abrupt interfaces on Si(001), and has no native oxide, interlayer, hydrogen or fixed charge. The insulator has just enough extra anions to take the electrons of the faces' cut bonds. The insulator was melted and quenched between the faces by the learned potential PET-MAD, with every mass set to 25 u, under restraints that keep the channel whole, its back bonds free of anions, the anions apart and the film unpolarised. Then r²SCAN relaxed it for up to about eight steps at one k-point, with the channel's inner planes held, and lined up the two sides by the potentials at their atoms. The insulator's edges are medians over 6 cells of the glass alone, which PET-MAD quenched and r²SCAN relaxed. They are from PBE0 with 1/ε∞ of exact exchange, in one snapshot of PET-MAD's zero-point and 300 K vibrations. The channel's edges are HSE06's at r²SCAN's lattice, with the valence edge raised as spin–orbit coupling raises r²SCAN's. The code is our DFT code, but for the channel's lattice and spin–orbit shift and the glass's ε∞, which are VASP's.", "check_against_measurements": {"summary": "This method failed its check, against internal photoemission from one group on 12 channels and photoemission from seven groups on silicon. Between channels, a change in the insulator's conduction edge over the channel's valence edge was 0.68 eV off (root mean square), where 0.5 was allowed and predicting no change gives 0.70. A change of insulator was 0.69 eV off for electrons, against 0.64, and 0.87 for holes, against 0.92. Without silica, both were about twice as far off as predicting no change. Against internal photoemission, the conduction edges of insulators other than silica lay 0.5 eV too low on silicon, on average, and 0.5 eV too high on germanium. Barriers for holes were 0.7 eV too high on average, and Al₂O₃'s and HfO₂'s on silicon 0.9 to 2.3 eV too high. Nine of the alloy channels weren't compared, SiGe among them. The channel's gap, which the barrier for electrons subtracts, is unchecked, as are the density, the permittivity and the bonds.", "properties": {}}, "caveats": ["The potential feels no long-range field, and it sets where the ions near the interface end up, and so the interface's dipole. Melting eight pairs again in r²SCAN moved their mean barriers by up to 0.7 eV, and the standard errors leave that out.", "A stack has a gap if r²SCAN gives it over 0.3 eV at its one k-point. The others are averaged in, and the mean is unsound if they are the majority.", "By our own rule, a cell is partly crystallised if its cations' strongest Bragg peak is over half a perfect crystal's. Glassy ones have 0.15 to 0.4 of it, and some lie between.", "The hybrid's gaps of these glasses can miss those of real films by about 2 eV either way. Silica's is 9.9 eV against a measured 8.9 (Afanas'ev and Stesmans, 2000)."], "against_photoemission": "This very pair wasn't compared. In the check's AlLaO₃ on Si, the insulator's conduction edge over the channel's valence edge is within 0.1 eV of one group's measured value, and the barrier for holes is 0.36 eV above what follows from that group's gap of the insulator. In the check's LaLuO₃ on Si, the insulator's conduction edge over the channel's valence edge is 0.12 eV below one group's measured value, and the barrier for holes is 0.21 eV above what follows from that group's gap of the insulator. In the check's LaScO₃ on Si, the insulator's conduction edge over the channel's valence edge is 0.18 eV below one group's measured value, and the barrier for holes is within 0.1 eV of what follows from that group's gap of the insulator. This design may miss by another amount.", "this_stack": {"electron_barrier_ev": 2.012, "hole_barrier_ev": 2.314, "r2scan_gap_at_one_k_point_ev": 1.148}, "mean_of_all_stacks": {"electron_barrier_ev": 1.986, "hole_barrier_ev": 2.338, "percent_with_a_gap": 100.0}, "partly_crystallised": false, "strongest_bragg_peak_of_the_cations": 0.401, "mean_atom_of_the_channel_faces": {"bonds_to_insulator_anions": 2.0, "bonds_to_insulator_cations": 0.0, "bonds_along_the_face": 0.0, "share_with_under_four_bonds": 0.0}, "largest_force_left_ev_angstrom": 0.155, "quench_ps": 13.8, "structure_from_learned_potential": {"lattice_angstrom": [[10.88, 0.0, 0.0], [0.0, 10.88, 0.0], [0.0, 0.0, 31.521]], "sites_fractional": [["Si", 0.9789, 0.9791, 0.4324], ["Si", 0.2818, 0.2613, 0.4308], ["Si", 0.0217, 0.5258, 0.4309], ["Si", 0.2341, 0.7372, 0.4291], ["Si", 0.5209, 0.0102, 0.435], ["Si", 0.7206, 0.2324, 0.4342], ["Si", 0.4824, 0.4796, 0.424], ["Si", 0.7702, 0.7725, 0.4352], ["Si", 0.1274, 0.3715, 0.3915], ["Si", 0.3805, 0.1162, 0.389], ["Si", 0.1191, 0.8749, 0.3878], ["Si", 0.3728, 0.6269, 0.3863], ["Si", 0.6246, 0.3675, 0.3854], ["Si", 0.8706, 0.126, 0.3919], ["Si", 0.6287, 0.8745, 0.3901], ["Si", 0.8734, 0.6283, 0.39], ["Si", 0.9982, 0.249, 0.3477], ["Si", 0.2486, 0.9984, 0.3459], ["Si", 0.9982, 0.7484, 0.3446], ["Si", 0.2472, 0.4979, 0.3451], ["Si", 0.4976, 0.2447, 0.3438], ["Si", 0.7503, 0.0016, 0.346], ["Si", 0.5025, 0.7522, 0.3457], ["Si", 0.7511, 0.5002, 0.3458], ["Si", 0.125, 0.125, 0.302], ["Si", 0.375, 0.375, 0.302], ["Si", 0.125, 0.625, 0.302], ["Si", 0.375, 0.875, 0.302], ["Si", 0.625, 0.125, 0.302], ["Si", 0.875, 0.375, 0.302], ["Si", 0.625, 0.625, 0.302], ["Si", 0.875, 0.875, 0.302], ["Si", 0.0, 0.0, 0.2589], ["Si", 0.25, 0.25, 0.2589], ["Si", 0.0, 0.5, 0.2589], ["Si", 0.25, 0.75, 0.2589], ["Si", 0.5, 0.0, 0.2589], ["Si", 0.75, 0.25, 0.2589], ["Si", 0.5, 0.5, 0.2589], ["Si", 0.75, 0.75, 0.2589], ["Si", 0.125, 0.375, 0.2157], ["Si", 0.375, 0.125, 0.2157], ["Si", 0.125, 0.875, 0.2157], ["Si", 0.375, 0.625, 0.2157], ["Si", 0.625, 0.375, 0.2157], ["Si", 0.875, 0.125, 0.2157], ["Si", 0.625, 0.875, 0.2157], ["Si", 0.875, 0.625, 0.2157], ["Si", 0.0, 0.25, 0.1726], ["Si", 0.25, 0.0, 0.1726], ["Si", 0.0, 0.75, 0.1726], ["Si", 0.25, 0.5, 0.1726], ["Si", 0.5, 0.25, 0.1726], ["Si", 0.75, 0.0, 0.1726], ["Si", 0.5, 0.75, 0.1726], ["Si", 0.75, 0.5, 0.1726], ["Si", 0.125, 0.125, 0.1294], ["Si", 0.375, 0.375, 0.1294], ["Si", 0.125, 0.625, 0.1294], ["Si", 0.375, 0.875, 0.1294], ["Si", 0.625, 0.125, 0.1294], ["Si", 0.875, 0.375, 0.1294], ["Si", 0.625, 0.625, 0.1294], ["Si", 0.875, 0.875, 0.1294], ["Si", 0.0013, 0.9991, 0.0849], ["Si", 0.253, 0.2475, 0.0846], ["Si", 0.0011, 0.4995, 0.0859], ["Si", 0.2524, 0.748, 0.0872], ["Si", 0.5019, 0.9982, 0.0862], ["Si", 0.7534, 0.2473, 0.0863], ["Si", 0.5013, 0.4992, 0.0849], ["Si", 0.7492, 0.7508, 0.0842], ["Si", 0.1297, 0.3769, 0.042], ["Si", 0.3798, 0.1193, 0.0414], ["Si", 0.1321, 0.8729, 0.0435], ["Si", 0.3769, 0.6284, 0.0423], ["Si", 0.6298, 0.3719, 0.0429], ["Si", 0.8763, 0.1233, 0.0409], ["Si", 0.6233, 0.8772, 0.0404], ["Si", 0.8762, 0.624, 0.0416], ["Si", 0.9893, 0.2667, 0.9999], ["Si", 0.2763, 0.9711, 0.9987], ["Si", 0.0214, 0.7355, 0.0011], ["Si", 0.2337, 0.5249, 0.9992], ["Si", 0.5219, 0.2315, 0.9999], ["Si", 0.7289, 0.0219, 0.9968], ["Si", 0.4848, 0.7643, 0.997], ["Si", 0.7736, 0.4748, 0.9992], ["O", 0.28, 0.4858, 0.9521], ["La", 0.8867, 0.3756, 0.9037], ["O", 0.3654, 0.8282, 0.6655], ["O", 0.5679, 0.5344, 0.5462], ["O", 0.2527, 0.2081, 0.4776], ["O", 0.5412, 0.0021, 0.7398], ["O", 0.6211, 0.6326, 0.8732], ["O", 0.9743, 0.794, 0.957], ["O", 0.8217, 0.7712, 0.7696], ["O", 0.1136, 0.8423, 0.5556], ["O", 0.2058, 0.2866, 0.6442], ["O", 0.9558, 0.9773, 0.7968], ["La", 0.7699, 0.6397, 0.7163], ["La", 0.3213, 0.9348, 0.7352], ["Si", 0.5248, 0.7368, 0.8559], ["O", 0.3798, 0.3819, 0.8707], ["O", 0.7768, 0.9724, 0.951], ["O", 0.7311, 0.512, 0.9516], ["La", 0.0511, 0.1402, 0.6218], ["La", 0.1547, 0.6138, 0.7165], ["O", 0.969, 0.9377, 0.6464], ["La", 0.2846, 0.4782, 0.61], ["O", 0.7893, 0.45, 0.5735], ["La", 0.5164, 0.3887, 0.7056], ["O", 0.9341, 0.5966, 0.893], ["O", 0.384, 0.6933, 0.8691], ["La", 0.6983, 0.3311, 0.8078], ["La", 0.987, 0.971, 0.7225], ["La", 0.6234, 0.5823, 0.6149], ["O", 0.0667, 0.1609, 0.5512], ["Si", 0.6366, 0.0774, 0.7089], ["O", 0.3839, 0.3723, 0.4426], ["La", 0.3735, 0.548, 0.7976], ["O", 0.7851, 0.0671, 0.5867], ["O", 0.1769, 0.1064, 0.8742], ["O", 0.385, 0.697, 0.7325], ["O", 0.6268, 0.1282, 0.8224], ["O", 0.1289, 0.8338, 0.8788], ["O", 0.7044, 0.4439, 0.664], ["La", 0.3961, 0.1563, 0.6292], ["O", 0.1332, 0.5707, 0.8195], ["O", 0.5592, 0.1771, 0.5552], ["O", 0.6059, 0.0844, 0.6577], ["O", 0.5566, 0.8759, 0.8729], ["La", 0.1391, 0.664, 0.5248], ["O", 0.0848, 0.4913, 0.5672], ["O", 0.7201, 0.4647, 0.7511], ["O", 0.4866, 0.9513, 0.4809], ["O", 0.9496, 0.3809, 0.8207], ["O", 0.0483, 0.0321, 0.4727], ["La", 0.6538, 0.1062, 0.8939], ["La", 0.7061, 0.2631, 0.6087], ["O", 0.1237, 0.8075, 0.7462], ["La", 0.0998, 0.3285, 0.5174], ["O", 0.1413, 0.6311, 0.6441], ["O", 0.669, 0.2163, 0.7264], ["La", 0.86, 0.3289, 0.7126], ["La", 0.3233, 0.9317, 0.8931], ["O", 0.8822, 0.371, 0.9866], ["O", 0.8852, 0.1567, 0.8801], ["O", 0.5481, 0.6964, 0.9578], ["La", 0.3942, 0.2107, 0.8224], ["La", 0.1376, 0.6271, 0.9035], ["O", 0.9727, 0.4913, 0.4784], ["La", 0.4887, 0.723, 0.5149], ["La", 0.2109, 0.2532, 0.7225], ["O", 0.2191, 0.023, 0.9547], ["La", 0.7715, 0.7321, 0.9203], ["La", 0.2577, 0.261, 0.9213], ["O", 0.1846, 0.0288, 0.6877], ["La", 0.1735, 0.8512, 0.6274], ["La", 0.7539, 0.9031, 0.633], ["O", 0.7153, 0.7195, 0.4793], ["O", 0.8106, 0.6835, 0.636], ["Si", 0.0924, 0.4275, 0.8293], ["O", 0.1241, 0.6281, 0.9854], ["O", 0.5929, 0.7374, 0.682], ["O", 0.9602, 0.5217, 0.7035], ["O", 0.4308, 0.1133, 0.8885], ["O", 0.2973, 0.4574, 0.7328], ["O", 0.622, 0.1209, 0.4494], ["La", 0.4714, 0.3435, 0.5206], ["O", 0.1305, 0.6288, 0.4431], ["O", 0.3243, 0.6466, 0.5561], ["La", 0.6797, 0.9147, 0.7935], ["O", 0.6152, 0.8397, 0.5652], ["O", 0.763, 0.9921, 0.7115], ["O", 0.6262, 0.1298, 0.9815], ["O", 0.258, 0.0961, 0.7792], ["O", 0.6783, 0.3349, 0.8821], ["O", 0.2938, 0.3505, 0.5502], ["La", 0.6707, 0.0154, 0.5284], ["La", 0.0428, 0.1533, 0.8183], ["O", 0.8723, 0.8791, 0.4489], ["O", 0.7488, 0.3011, 0.4787], ["O", 0.497, 0.3791, 0.7877], ["O", 0.4917, 0.3511, 0.6224], ["O", 0.4065, 0.2122, 0.7007], ["O", 0.4297, 0.584, 0.6584], ["O", 0.4624, 0.297, 0.9591], ["O", 0.2525, 0.0304, 0.5939], ["O", 0.8488, 0.8618, 0.87], ["O", 0.3783, 0.867, 0.9794], ["La", 0.2052, 0.0105, 0.5208], ["O", 0.1856, 0.3365, 0.8038], ["La", 0.9929, 0.9966, 0.9155], ["La", 0.9446, 0.5156, 0.624], ["La", 0.9841, 0.7791, 0.8196], ["O", 0.0036, 0.187, 0.7388], ["O", 0.2802, 0.783, 0.4756], ["O", 0.5325, 0.7418, 0.8043], ["Si", 0.4445, 0.7134, 0.6849], ["La", 0.7536, 0.5063, 0.5036], ["O", 0.5416, 0.5282, 0.4678], ["La", 0.516, 0.4822, 0.917], ["O", 0.04, 0.2247, 0.9538], ["O", 0.1083, 0.4045, 0.8812], ["O", 0.9074, 0.2904, 0.642]]}, "structure_after_r2scan": {"lattice_angstrom": [[10.88, 0.0, 0.0], [0.0, 10.88, 0.0], [0.0, 0.0, 31.521]], "sites_fractional": [["Si", 0.9737, 0.9833, 0.4313], ["Si", 0.2808, 0.2629, 0.4324], ["Si", 0.0218, 0.5312, 0.4303], ["Si", 0.237, 0.7389, 0.4295], ["Si", 0.5271, 0.015, 0.4342], ["Si", 0.7257, 0.2383, 0.4321], ["Si", 0.484, 0.4771, 0.4256], ["Si", 0.7672, 0.7743, 0.4339], ["Si", 0.1274, 0.3736, 0.3921], ["Si", 0.3798, 0.1186, 0.3901], ["Si", 0.1207, 0.8777, 0.3888], ["Si", 0.3758, 0.627, 0.3875], ["Si", 0.624, 0.3702, 0.3847], ["Si", 0.8712, 0.1291, 0.3898], ["Si", 0.6278, 0.8762, 0.3888], ["Si", 0.8734, 0.6308, 0.3893], ["Si", 0.0006, 0.2512, 0.3469], ["Si", 0.2497, 0.9996, 0.346], ["Si", 0.0002, 0.7508, 0.3447], ["Si", 0.2487, 0.4991, 0.3456], ["Si", 0.4974, 0.2449, 0.3438], ["Si", 0.7507, 0.0023, 0.3451], ["Si", 0.5022, 0.7518, 0.3454], ["Si", 0.7517, 0.5013, 0.3454], ["Si", 0.125, 0.125, 0.302], ["Si", 0.375, 0.375, 0.302], ["Si", 0.125, 0.625, 0.302], ["Si", 0.375, 0.875, 0.302], ["Si", 0.625, 0.125, 0.302], ["Si", 0.875, 0.375, 0.302], ["Si", 0.625, 0.625, 0.302], ["Si", 0.875, 0.875, 0.302], ["Si", 0.0, 0.0, 0.2589], ["Si", 0.25, 0.25, 0.2589], ["Si", 0.0, 0.5, 0.2589], ["Si", 0.25, 0.75, 0.2589], ["Si", 0.5, 0.0, 0.2589], ["Si", 0.75, 0.25, 0.2589], ["Si", 0.5, 0.5, 0.2589], ["Si", 0.75, 0.75, 0.2589], ["Si", 0.125, 0.375, 0.2157], ["Si", 0.375, 0.125, 0.2157], ["Si", 0.125, 0.875, 0.2157], ["Si", 0.375, 0.625, 0.2157], ["Si", 0.625, 0.375, 0.2157], ["Si", 0.875, 0.125, 0.2157], ["Si", 0.625, 0.875, 0.2157], ["Si", 0.875, 0.625, 0.2157], ["Si", 0.0, 0.25, 0.1726], ["Si", 0.25, 0.0, 0.1726], ["Si", 0.0, 0.75, 0.1726], ["Si", 0.25, 0.5, 0.1726], ["Si", 0.5, 0.25, 0.1726], ["Si", 0.75, 0.0, 0.1726], ["Si", 0.5, 0.75, 0.1726], ["Si", 0.75, 0.5, 0.1726], ["Si", 0.125, 0.125, 0.1294], ["Si", 0.375, 0.375, 0.1294], ["Si", 0.125, 0.625, 0.1294], ["Si", 0.375, 0.875, 0.1294], ["Si", 0.625, 0.125, 0.1294], ["Si", 0.875, 0.375, 0.1294], ["Si", 0.625, 0.625, 0.1294], ["Si", 0.875, 0.875, 0.1294], ["Si", 0.9994, 0.0006, 0.0856], ["Si", 0.2517, 0.2481, 0.0853], ["Si", 1.0, 0.5001, 0.0864], ["Si", 0.2505, 0.7492, 0.0875], ["Si", 0.5005, 0.9988, 0.0865], ["Si", 0.751, 0.2487, 0.0866], ["Si", 0.4996, 0.5003, 0.0856], ["Si", 0.7469, 0.7524, 0.0851], ["Si", 0.1276, 0.3761, 0.0429], ["Si", 0.3767, 0.12, 0.0422], ["Si", 0.128, 0.8747, 0.0443], ["Si", 0.374, 0.6277, 0.0432], ["Si", 0.6247, 0.3722, 0.0436], ["Si", 0.8729, 0.1233, 0.0417], ["Si", 0.62, 0.8762, 0.0408], ["Si", 0.8721, 0.6247, 0.0432], ["Si", 0.9842, 0.2682, 0.0015], ["Si", 0.272, 0.9731, 0.9998], ["Si", 0.0164, 0.7356, 0.0032], ["Si", 0.2302, 0.5246, 0.0004], ["Si", 0.5168, 0.232, 0.0004], ["Si", 0.724, 0.0227, 0.9982], ["Si", 0.4782, 0.7644, 0.9977], ["Si", 0.7684, 0.4768, 0.0012], ["O", 0.273, 0.4877, 0.9527], ["La", 0.8747, 0.3712, 0.9068], ["O", 0.3483, 0.8081, 0.6726], ["O", 0.5648, 0.5657, 0.5469], ["O", 0.248, 0.2096, 0.4791], ["O", 0.5364, 0.0053, 0.7376], ["O", 0.6087, 0.6383, 0.8721], ["O", 0.9703, 0.7886, 0.9579], ["O", 0.8407, 0.7777, 0.764], ["O", 0.098, 0.838, 0.5517], ["O", 0.2023, 0.2826, 0.6408], ["O", 0.9369, 0.9853, 0.7964], ["La", 0.7619, 0.6421, 0.7185], ["La", 0.3206, 0.9305, 0.7379], ["Si", 0.5284, 0.7552, 0.8535], ["O", 0.3696, 0.395, 0.8698], ["O", 0.7715, 0.9714, 0.9527], ["O", 0.7231, 0.5145, 0.9541], ["La", 0.0365, 0.1332, 0.6197], ["La", 0.1472, 0.6157, 0.7185], ["O", 0.9709, 0.9304, 0.6462], ["La", 0.2716, 0.4789, 0.6111], ["O", 0.772, 0.4488, 0.5745], ["La", 0.5095, 0.3951, 0.7131], ["O", 0.9167, 0.5949, 0.8957], ["O", 0.3811, 0.7183, 0.8573], ["La", 0.6913, 0.3374, 0.8115], ["La", 0.9884, 0.9666, 0.7215], ["La", 0.6088, 0.5802, 0.6176], ["O", 0.0719, 0.1647, 0.5511], ["Si", 0.6307, 0.0805, 0.7068], ["O", 0.3845, 0.3712, 0.4429], ["La", 0.3454, 0.5338, 0.8056], ["O", 0.8018, 0.0754, 0.5879], ["O", 0.1603, 0.1066, 0.8758], ["O", 0.387, 0.6811, 0.74], ["O", 0.6192, 0.1333, 0.8237], ["O", 0.1241, 0.8333, 0.8812], ["O", 0.685, 0.4331, 0.6647], ["La", 0.3842, 0.1563, 0.6296], ["O", 0.113, 0.5721, 0.8225], ["O", 0.576, 0.1856, 0.551], ["O", 0.5988, 0.0892, 0.6558], ["O", 0.553, 0.881, 0.882], ["La", 0.1505, 0.6557, 0.5258], ["O", 0.0633, 0.496, 0.5678], ["O", 0.711, 0.4645, 0.7531], ["O", 0.4994, 0.9554, 0.4805], ["O", 0.9356, 0.3782, 0.8231], ["O", 0.0309, 0.0434, 0.4728], ["La", 0.6429, 0.1, 0.8952], ["La", 0.702, 0.263, 0.6091], ["O", 0.1257, 0.8125, 0.7516], ["La", 0.0894, 0.3348, 0.5156], ["O", 0.132, 0.6262, 0.6463], ["O", 0.6634, 0.216, 0.7269], ["La", 0.8519, 0.328, 0.7136], ["La", 0.3168, 0.9299, 0.8942], ["O", 0.8776, 0.3736, 0.9888], ["O", 0.8701, 0.1574, 0.8821], ["O", 0.5367, 0.6946, 0.958], ["La", 0.3886, 0.2079, 0.8223], ["La", 0.1124, 0.6306, 0.9079], ["O", 0.9701, 0.5003, 0.4778], ["La", 0.492, 0.7478, 0.52], ["La", 0.2025, 0.2492, 0.7211], ["O", 0.2141, 0.027, 0.9562], ["La", 0.7597, 0.7368, 0.9202], ["La", 0.2475, 0.262, 0.9212], ["O", 0.1899, 0.0308, 0.6896], ["La", 0.1848, 0.8365, 0.6215], ["La", 0.7563, 0.9042, 0.6309], ["O", 0.7116, 0.7224, 0.4781], ["O", 0.7961, 0.6833, 0.6375], ["Si", 0.076, 0.4285, 0.8327], ["O", 0.12, 0.6283, 0.9888], ["O", 0.5806, 0.7277, 0.6845], ["O", 0.9505, 0.522, 0.7054], ["O", 0.4173, 0.1174, 0.8885], ["O", 0.2736, 0.4524, 0.7364], ["O", 0.6298, 0.1249, 0.4469], ["La", 0.4688, 0.3626, 0.5265], ["O", 0.1326, 0.6316, 0.443], ["O", 0.3153, 0.6908, 0.5693], ["La", 0.7005, 0.9395, 0.7891], ["O", 0.6259, 0.8628, 0.5648], ["O", 0.7592, 0.9964, 0.7089], ["O", 0.6223, 0.131, 0.9825], ["O", 0.2516, 0.0967, 0.7805], ["O", 0.6655, 0.3396, 0.8853], ["O", 0.2775, 0.4213, 0.537], ["La", 0.6894, 0.0308, 0.5259], ["La", 0.0334, 0.1558, 0.8184], ["O", 0.8675, 0.8827, 0.4469], ["O", 0.7621, 0.3069, 0.4758], ["O", 0.4879, 0.3789, 0.7896], ["O", 0.4643, 0.3585, 0.6052], ["O", 0.4032, 0.2223, 0.6993], ["O", 0.4181, 0.5687, 0.6644], ["O", 0.4548, 0.2957, 0.9595], ["O", 0.2553, 0.0231, 0.5913], ["O", 0.8489, 0.8652, 0.8714], ["O", 0.3726, 0.8681, 0.9805], ["La", 0.1923, 0.007, 0.5188], ["O", 0.1745, 0.3399, 0.8083], ["La", 0.9854, 0.9988, 0.9168], ["La", 0.9339, 0.5179, 0.6253], ["La", 0.9852, 0.7848, 0.8192], ["O", 0.9968, 0.1853, 0.7387], ["O", 0.2848, 0.7843, 0.476], ["O", 0.5671, 0.7853, 0.805], ["Si", 0.4352, 0.6981, 0.6912], ["La", 0.7513, 0.5126, 0.5046], ["O", 0.5464, 0.5198, 0.4694], ["La", 0.5122, 0.4837, 0.9184], ["O", 0.0321, 0.2267, 0.955], ["O", 0.0928, 0.4067, 0.8844], ["O", 0.9041, 0.2924, 0.643]]}, "definitions": "The barrier for holes is the channel's valence edge less the insulator's, and that for electrons is the insulator's conduction edge less the channel's. By our own rule, the glass's valence edge passes over one filled level for every 20 anions, which in oxides usually puts it 0.2 to 0.7 eV under the highest, and with nitrogen can put it further. Its conduction edge passes over up to as many empty levels that are spread over fewer than ten atoms.", "run_times": ["r²SCAN and HSE06 on the channel's crystal in our DFT code (8 atoms): 26 s on 16 vCPUs (Intel Xeon).", "melt, quench and vibrations of the glass with PET-MAD, 6 runs (97 atoms): 786 to 857 s each on 4 vCPUs (Intel Xeon).", "r²SCAN relaxation of the glass in our DFT code, 6 runs (97 atoms): 129 to 767 s each on 16 vCPUs (AMD EPYC, Intel Xeon).", "levels of the glass in our DFT code, once with HSE06 and twice with dielectric-dependent PBE0, 6 runs (97 atoms): 252 to 488 s each on 16 vCPUs (AMD EPYC, Intel Xeon).", "melt and quench of the insulator on the channel with PET-MAD, 10 runs (206 atoms): 1,014 to 1,780 s each on 16 vCPUs (AMD EPYC).", "r²SCAN relaxation of the stack in our DFT code, 10 runs (206 atoms): 138 to 245 s each on 16 vCPUs (AMD EPYC, Intel Xeon)."]}